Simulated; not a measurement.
{"formula": "MoPd2Si3", "space_group": "Pmc2_1", "property": "electric field gradients and quadrupole couplings", "method": {"name": "r²SCAN", "program": "our DFT code", "known_error": "In our tests on 74 crystals, 83 quadrupole couplings of various elements lay typically 10% from the measured ones, and within 25% four times in five, though small ones can be far off."}, "notes": ["The gradients are for atoms at rest. Vzz is the tensor's principal value of largest size. A coupling is the size of eQVzz/h, for the isotope's tabulated quadrupole moment Q (Stone, IAEA, INDC(NDS)-0833, 2021). A site's number counts its element's sites in the structure's order."], "caution": "Some of these results are doubtful; see the notes after them.", "structure": {"cell": {"a": 3.423, "b": 9.241, "c": 5.523}, "sites": [["Mo", "2a", 0, 0.1058, 0], ["Pd", "2a", 0, 0.2133, 0.4993], ["Pd", "2b", 0.5, 0.4652, 0.488], ["Si", "2a", 0, 0.3729, 0.1563], ["Si", "2b", 0.5, 0.0608, 0.3218], ["Si", "2b", 0.5, 0.2814, 0.8183]], "relaxed_in": "r²SCAN", "starting_structure": "a calculated one from the Alexandria database"}, "values": {"sites": {"Mo": {"Vzz_1e21_V_per_m2": -2.37, "asymmetry": 0.01, "Vzz_axis": "at 62° to its shortest bond (to Si)", "isotope": "95Mo", "quadrupole_coupling_size_MHz": 1.26, "highest_NQR_line_MHz": 0.377}, "Pd1": {"Vzz_1e21_V_per_m2": 5.44, "asymmetry": 0.24, "isotope": "105Pd", "quadrupole_coupling_size_MHz": 86.9, "highest_NQR_line_MHz": 25.8}, "Pd2": {"Vzz_1e21_V_per_m2": -3.29, "asymmetry": 0.58, "isotope": "105Pd", "quadrupole_coupling_size_MHz": 52.6, "highest_NQR_line_MHz": 14.9}, "Si1": {"Vzz_1e21_V_per_m2": -2.8, "asymmetry": 0.92}, "Si2": {"Vzz_1e21_V_per_m2": 4.55, "asymmetry": 0.86}, "Si3": {"Vzz_1e21_V_per_m2": -2.74, "asymmetry": 0.96}}}, "ground_state": {"method": "r²SCAN", "program": "our DFT code", "energy_above_hull_meV_per_atom": 76, "magnetic_order": "none"}, "notes_on_the_results": {"notes": ["Among the atoms of Mo, Vzz lies along 2 different directions.", "By Löwdin's projections, Mo's d orbitals hold 5.66 electrons, and dxy + dx²−y² − (dxz + dyz)/2 − dz² is +0.01, with z along the axis of Vzz. These counts move charge from anions to cations, so they compare only between sites with like neighbours, and to about 0.03 electron. A positive imbalance makes Vzz more positive, but uneven p orbitals, which aren't counted, often outweigh it.", "The gradient at Pd1 and Pd2 is what is left of large parts that cancel. In our repeats of gradients over 0.3 × 10²¹ V/m² that passed our other checks, our DFT code's and VASP's sizes differed by over a quarter at 3 of 36 sites of Pd and 12 of 55 of Pt.", "At Pd1, Pd2, Si1, Si2 and Si3, a coarser mesh of k-points may change the gradient by up to a quarter, or by 0.04 × 10²¹ V/m² where it is small.", "Where the asymmetry is near 1, Vzz's sign and axis say little."]}, "run_times": {"this_property": ["Our DFT code, r²SCAN single point with electric field gradients (12 atoms, 1,040 k-points): 14 s on 16 vCPUs (AMD EPYC).", "Our DFT code, r²SCAN single point with electric field gradients (12 atoms, 504 k-points): 71 s on 4 vCPUs (Intel Xeon).", "Our DFT code, r²SCAN single point (12 atoms, 504 k-points): 1.7 min on 4 vCPUs (Intel Xeon).", "Together these used 15 vCPU-minutes."]}}